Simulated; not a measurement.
{"formula": "SrAu2Bi4", "space_group": "Cmmm", "property": "one free layer's structure and bands, and the energy to peel it off the crystal", "method": {"name": "r²SCAN+rVV10", "program": "dft", "known_error": "In our tests its exfoliation energies lay within the wide scatter of measurements for three crystals and 35% under the one measurement for a fourth, and of gapless layers only graphene has been compared, whose work function it put 0.3 eV too low."}, "notes": ["Energies are for each Å² that the layer has in the crystal.", "The layer's values leave out spin–orbit coupling.", "The layer was relaxed with about 14 Å of vacuum between its images, keeping its symmetry, and wasn't tested for distortions or unstable vibrations. Its cell is converged to about 0.3% by its stress, with any steps made between relaxations in fixed cells.", "The space group and the ground state are the bulk crystal's, as are the sizes of the errors in the later notes, though their warnings about the method hold for the layer too."], "caution": "Some of these results are doubtful; see the notes after them.", "values": {"exfoliation_energy_meV_per_Å2": 36.0, "exfoliation_energy_meV_per_atom": 110, "layer_band_gap_eV": 0.0, "layer_states_at_fermi_level_per_eV_per_atom": 0.35, "layer_work_function_eV": 4.41, "layer_magnetic_order": "none", "layer_thickness_between_outermost_nuclei_Å": 6.42, "layer_strain_when_freed_percent": -2.0, "layer_spacing_in_the_crystal_Å": 9.44, "shortest_contact_between_layers_Å": 3.91}, "structure": {"free_layer": {"layer_group_in_its_standard_setting": "p4/mmm", "cell": {"a": 4.537, "b": 4.537, "gamma": 90.0}, "columns": ["element", "x", "y", "height_Å"], "atoms": [["Sr", 0.0, 0.0, 0.0], ["Au", 0.5, 0.5, -1.328], ["Au", 0.5, 0.5, 1.328], ["Bi", 0.0, 0.5, -3.212], ["Bi", 0.5, 0.0, -3.212], ["Bi", 0.0, 0.5, 3.212], ["Bi", 0.5, 0.0, 3.212]], "relaxed_in": "r²SCAN+rVV10"}, "bulk_crystal": {"cell": {"a": 4.632, "b": 18.888, "c": 4.627}, "sites": [["Sr", "2a", 0, 0, 0], ["Au", "4j", 0, 0.4295, 0.5], ["Bi", "4i", 0, 0.3333, 0], ["Bi", "4j", 0, 0.1653, 0.5]], "relaxed_in": "r²SCAN+rVV10", "starting_structure": "a calculated one from the Alexandria database"}}, "ground_state": {"method": "r²SCAN+rVV10", "program": "dft", "energy_above_hull_meV_per_atom": 84, "magnetic_order": "none"}, "notes_on_the_results": {"notes": ["The shortest contact between the crystal's layers is Bi–Bi, which may be partly a chemical bond, unlike those in the van der Waals crystals of our tests."]}, "run_times": {"this_property": ["r²SCAN+rVV10 single point, 5 runs (7 atoms): from 19 s (144 k-points, spin-polarised, cell with vacuum) to 37 s (1,008 k-points) on 16 vCPUs (Intel Xeon), summing to 2.5 min.", "r²SCAN+rVV10 single point, 2 runs (7 atoms, 144 k-points, cell with vacuum): 20 to 32 s each on 4 vCPUs (Intel Xeon).", "r²SCAN+rVV10 relaxation in a fixed cell, 3 runs (7 atoms, 144 k-points, cell with vacuum): from 13 s (5 steps) to 14 s (4 steps) on 16 vCPUs (Intel Xeon), summing to 40 s.", "r²SCAN+rVV10 single point with band energies (7 atoms, 144 k-points, bands at 75 k-points, cell with vacuum): 15 s on 16 vCPUs (Intel Xeon).", "Together these used 57 vCPU-minutes."]}}